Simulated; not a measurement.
{"formula": "Ca4As2O", "space_group": "I4/mmm", "property": "electric field gradients and quadrupole couplings", "method": {"name": "r²SCAN", "program": "dft", "known_error": "In our tests on 74 crystals, 83 quadrupole couplings of various elements lay typically 10% from the measured ones, and within 25% four times in five, though small ones can be far off."}, "notes": ["The gradients are for atoms at rest. Vzz is the tensor's principal value of largest size. A coupling is the size of eQVzz/h, for the isotope's tabulated quadrupole moment Q (Stone, IAEA, INDC(NDS)-0833, 2021). A site's number counts its element's sites in the structure's order.", "The remaining notes are on the crystal's structure and ground state.", "The gap in r²SCAN is typically 20 to 30% too narrow, by our tests."], "structure": {"cell": {"a": 4.535, "c": 15.385}, "sites": [["Ca", "4c", 0, 0.5, 0], ["Ca", "4e", 0, 0, 0.1713], ["As", "4e", 0, 0, 0.363], ["O", "2a", 0, 0, 0]], "relaxed_in": "r²SCAN", "starting_structure": "a calculated one from the Materials Project"}, "values": {"sites": {"Ca1": {"Vzz_1e21_V_per_m2": -6.09, "asymmetry": 0.06, "isotope": "43Ca", "quadrupole_coupling_size_MHz": 6.01, "highest_NQR_line_MHz": 1.29}, "Ca2": {"Vzz_1e21_V_per_m2": -1.77, "asymmetry": 0.0, "isotope": "43Ca", "quadrupole_coupling_size_MHz": 1.74, "highest_NQR_line_MHz": 0.374}, "As": {"Vzz_1e21_V_per_m2": -4.23, "asymmetry": 0.0, "Vzz_axis": "along c (towards a neighbouring Ca)", "isotope": "75As", "quadrupole_coupling_size_MHz": 31.8, "highest_NQR_line_MHz": 15.9}, "O": {"Vzz_1e21_V_per_m2": 3.82, "asymmetry": 0.0, "isotope": "17O", "quadrupole_coupling_size_MHz": 2.37, "highest_NQR_line_MHz": 0.71}}}, "ground_state": {"method": "r²SCAN", "program": "dft", "energy_above_hull_meV_per_atom": 0, "magnetic_order": "none"}, "notes_on_the_results": {"notes": ["By Löwdin's projections, As's p orbital along the axis of Vzz holds 1.46 electrons, and the two across it 1.43 each on average. These counts move charge from anions to cations, so they compare only between sites with like neighbours, and to about 0.03 electron. So small an imbalance says little about the gradient."]}, "run_times": {"this_property": ["r²SCAN single point with electric field gradients (7 atoms, 243 k-points): 5 s on 4 vCPUs (AMD EPYC).", "r²SCAN single point (7 atoms, 243 k-points): 6 s on 4 vCPUs (AMD EPYC).", "Together these used 44 vCPU-seconds."]}}